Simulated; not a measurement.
{"material": "amorphous SiO₂/largely crystalline HfO₂ with an oxide layer of 75% B and 25% In", "family": "dipole layers between amorphous silica and largely crystalline hafnia", "design": {"dopant": "B", "codopant": "In", "share": 25}, "added_cations_1e14_per_cm2": {"B": 5.44, "In": 1.81}, "method": "Learned potentials made this structure. NEP89 quenched the two films, and PET-MAD relaxed them, and then, with every mass set to 25 u, melted the middle of the stack at 5000 K, held it at 3200 K for 4.5 ps, cooled it to 1400 K in 9 ps and then to 100 K, and relaxed it. r²SCAN at 500 eV (PAW, Γ point, dipole correction) then relaxed it for up to 12 steps, towards 0.12 eV/Å. Atoms tagged 0 stayed where the potentials put them, and those tagged 2 moved as one body. The undoped stacks' and crystalline oxides' values were calculated beforehand in the DFT code, with the same PAW files. A threshold shift is the vacuum step of a blank, which is the same stack with a layer of HfO₂, less this stack's.", "check_against_measurements": "This method missed its check: for six elements, differences between mean shifts were 0.32 V off, where 0.25 was allowed and predicting no change gives 0.44. That supports a large change's direction, and not its size. The other quantities are unchecked. No measured shift was compared for B. No measured shift was compared for In.", "limits": "There is no silicon channel, gate metal or fixed charge, and the layer was put at the interface by hand. The potentials have no explicit long-range electrostatics. PET-MAD's energies favour large dipoles more than r²SCAN's do, so it probably exaggerates differences between layers. The slab's free faces can set its gap. The melt's height is fixed by an assumed volume for each oxide, which the added thickness mostly repeats.", "note": "This is one small glass. Its step scatters from glass to glass by 0.6 to 1.2 V, depending on the layer, so only the mean of many is a prediction. A state's shares are as the DFT code divides it among the atoms, and another division would give other shares.", "zero_of_the_shifts": "The blank only adds HfO₂ to HfO₂, which should shift nothing, yet its vacuum step lies 0.26 ± 0.05 V from that of the stack with no layer, for an unknown cause. So the zero of these shifts is unsure by about that much, and those from the blank were mostly more negative than the measured ones. This layer's mean shift is negative from the blank and positive from the stack with no layer, so the calculation doesn't show which way it moves a threshold.", "threshold_shift_of_all_cells_V": {"mean": -0.153, "standard_error": 0.076, "cells": 126, "mean_from_the_stack_with_no_layer": 0.111}, "r2SCAN": {"vacuum_step_hafnia_less_silica_eV": -1.442, "slab_gap_eV": 3.906, "highest_filled_state_shares": {"O": 0.95, "Si": 0.0, "Hf": 0.03, "B": 0.01, "In": 0.0}, "lowest_empty_state_shares": {"O": 0.49, "Si": 0.0, "Hf": 0.24, "B": 0.0, "In": 0.26}, "threshold_shift_V": -0.561, "largest_force_left_eV_per_angstrom": 0.057, "dopants": {"B": {"effective_coordination_number": 2.96, "oxygen_bond_angstrom": 1.367, "share_of_its_oxygens_on_Si": 0.35, "share_of_its_oxygens_on_Hf": 0.59}, "In": {"effective_coordination_number": 5.27, "oxygen_bond_angstrom": 2.161, "share_of_its_oxygens_on_Si": 0.18, "share_of_its_oxygens_on_Hf": 0.91}}, "Si_O_Si_bridges": 42, "oxygens_on_one_Si": 12, "O_O_bonds": 0}, "structure_from_the_learned_potentials": {"cell_angstrom": [10.5, 10.5, 30.0], "elements": "O O Si O Si Si Si O O O O Si O O O O O O O Si O Si O Si O Si Si O O Si O Si O O O O O Si O O Si O Si Si O O Si O O O O Si Si O O O Si O Si O O O O O O O O Si O Si Si O Hf O O Hf O Hf O O Hf O Hf O O O O O Hf Hf O O Hf O O O O Hf O O Hf O O O O O O O Hf Hf O O O O Hf O Hf O Hf Hf O O Hf Hf Hf O O Hf O O Hf O Hf O O O O Hf O Hf O O O O B O O O O B O O B In O In O O B B O O B O", "tags": "01110001101101101001010101101101101111000100010111111011000110001001110122111111122221211221121121211211112212212122222112221121222221112211212111111111111111111111", "positions_angstrom": [[1.367, 3.552, 9.509], [1.128, 5.462, 11.331], [6.922, 4.795, 10.015], [4.653, 5.11, 13.255], [2.68, 0.043, 7.714], [1.785, 3.06, 8.013], [7.221, 2.867, 6.398], [4.254, 0.247, 12.481], [9.041, 10.024, 11.356], [1.906, 1.447, 7.946], [6.976, 8.616, 11.808], [3.967, 9.161, 12.669], [5.672, 4.278, 9.101], [0.479, 9.133, 15.041], [5.239, 8.524, 13.412], [3.459, 10.0, 9.06], [2.992, 3.071, 13.801], [0.466, 3.497, 7.088], [2.461, 7.602, 9.04], [1.559, 2.325, 13.592], [6.526, 1.433, 5.997], [0.035, 4.461, 17.325], [8.234, 2.994, 7.75], [7.475, 9.944, 11.026], [9.153, 5.465, 7.02], [6.167, 5.519, 12.808], [7.813, 1.668, 14.407], [6.089, 9.77, 7.231], [6.615, 0.747, 11.362], [5.603, 1.133, 12.552], [8.081, 5.749, 9.338], [10.232, 8.945, 11.192], [1.011, 2.885, 12.149], [5.876, 3.805, 6.611], [1.643, 0.732, 13.666], [9.79, 7.369, 11.304], [6.207, 5.68, 11.189], [1.645, 3.949, 11.051], [10.291, 7.312, 8.333], [7.688, 7.738, 7.808], [4.943, 3.433, 7.921], [8.831, 0.623, 15.077], [8.811, 6.591, 8.141], [9.366, 3.856, 6.868], [3.839, 0.305, 6.566], [3.75, 8.464, 11.215], [5.399, 0.698, 6.963], [3.24, 3.964, 11.311], [9.367, 4.813, 12.214], [7.113, 4.335, 13.306], [2.793, 8.915, 13.737], [10.35, 6.07, 12.121], [8.224, 3.697, 12.323], [5.242, 8.067, 9.021], [7.657, 3.555, 10.799], [0.654, 2.676, 14.887], [3.756, 8.474, 9.592], [8.5, 3.417, 5.478], [6.584, 8.789, 8.398], [5.184, 2.667, 12.379], [9.7, 5.643, 16.575], [1.533, 9.385, 7.417], [3.312, 3.668, 7.711], [7.314, 9.8, 9.447], [7.32, 2.701, 15.55], [0.505, 9.265, 9.81], [5.182, 1.82, 8.153], [1.358, 9.662, 13.783], [8.576, 2.322, 13.095], [4.007, 3.715, 12.715], [1.046, 8.33, 8.596], [0.703, 9.206, 12.408], [8.437, 9.706, 22.987], [4.939, 0.642, 24.515], [5.594, 0.549, 16.652], [9.233, 10.179, 16.761], [1.35, 9.55, 20.884], [10.147, 3.218, 20.383], [8.234, 9.493, 20.805], [5.148, 9.649, 20.949], [1.632, 0.495, 18.458], [10.185, 5.574, 22.706], [1.433, 4.455, 22.991], [3.187, 0.318, 22.703], [3.186, 5.566, 22.697], [7.288, 3.789, 18.293], [10.187, 0.323, 22.695], [8.514, 4.453, 20.954], [4.588, 7.845, 17.889], [6.687, 7.042, 24.088], [1.435, 0.64, 24.516], [3.119, 0.598, 19.86], [7.244, 0.509, 19.856], [1.433, 3.082, 24.466], [4.275, 7.188, 20.06], [8.324, 2.022, 20.398], [4.932, 3.084, 24.47], [6.319, 2.331, 17.181], [3.185, 3.04, 22.509], [6.179, 8.758, 18.81], [6.754, 3.8, 20.25], [8.434, 5.894, 24.522], [4.781, 8.844, 16.24], [1.471, 4.328, 20.886], [10.038, 4.613, 18.852], [0.561, 1.733, 19.506], [10.186, 8.297, 22.509], [6.686, 8.295, 22.505], [6.782, 7.774, 20.391], [10.187, 7.044, 24.094], [4.936, 5.892, 24.511], [6.586, 5.872, 19.738], [10.187, 3.047, 22.508], [0.031, 9.458, 18.421], [3.187, 7.039, 24.084], [3.186, 8.291, 22.5], [10.188, 1.79, 24.089], [6.688, 0.323, 22.698], [6.687, 1.788, 24.093], [2.961, 5.52, 19.952], [10.123, 2.975, 16.913], [8.438, 0.64, 24.515], [1.436, 9.705, 22.987], [3.187, 1.789, 24.094], [10.445, 8.255, 20.104], [4.769, 4.3, 20.879], [8.436, 8.336, 24.461], [3.294, 9.038, 20.418], [4.936, 8.334, 24.459], [8.438, 3.082, 24.463], [4.936, 4.451, 22.99], [6.687, 5.57, 22.699], [8.437, 4.457, 22.993], [3.187, 3.657, 18.948], [3.386, 6.091, 17.874], [1.49, 6.989, 19.948], [1.439, 8.334, 24.46], [4.938, 9.705, 22.987], [5.77, 1.968, 19.607], [0.099, 7.184, 15.442], [1.438, 5.893, 24.517], [7.965, 0.636, 18.005], [6.681, 3.044, 22.512], [3.067, 9.027, 18.414], [3.45, 2.947, 17.748], [2.665, 1.888, 17.447], [6.825, 6.871, 13.413], [6.461, 0.889, 13.897], [7.084, 9.275, 16.126], [6.375, 8.046, 12.876], [0.17, 6.507, 13.647], [8.951, 8.101, 16.393], [7.543, 8.008, 16.445], [8.112, 5.768, 18.211], [4.591, 3.246, 17.068], [3.769, 2.363, 20.524], [0.456, 0.85, 16.603], [1.88, 6.908, 16.231], [2.308, 5.918, 17.029], [5.759, 9.776, 16.312], [6.864, 6.956, 16.914], [1.619, 4.729, 17.111], [0.291, 2.124, 16.078], [8.712, 7.31, 19.591]]}, "structure_after_r2SCAN": {"cell_angstrom": [10.5, 10.5, 30.0], "elements": "O O Si O Si Si Si O O O O Si O O O O O O O Si O Si O Si O Si Si O O Si O Si O O O O O Si O O Si O Si Si O O Si O O O O Si Si O O O Si O Si O O O O O O O O Si O Si Si O Hf O O Hf O Hf O O Hf O Hf O O O O O Hf Hf O O Hf O O O O Hf O O Hf O O O O O O O Hf Hf O O O O Hf O Hf O Hf Hf O O Hf Hf Hf O O Hf O O Hf O Hf O O O O Hf O Hf O O O O B O O O O B O O B In O In O O B B O O B O", "tags": "01110001101101101001010101101101101111000100010111111011000110001001110122111111122221211221121121211211112212212122222112221121222221112211212111111111111111111111", "positions_angstrom": [[1.367, 3.552, 9.509], [1.112, 5.605, 11.237], [6.911, 4.826, 10.014], [4.69, 5.266, 13.223], [2.68, 0.043, 7.714], [1.785, 3.06, 8.013], [7.221, 2.867, 6.398], [4.393, 0.327, 12.453], [9.067, 10.184, 11.297], [1.906, 1.447, 7.946], [6.983, 8.846, 11.884], [4.007, 9.267, 12.654], [5.672, 4.278, 9.101], [0.519, 9.389, 15.019], [5.212, 8.53, 13.42], [3.459, 10.0, 9.06], [3.03, 3.27, 13.772], [0.466, 3.497, 7.088], [2.461, 7.602, 9.04], [1.591, 2.548, 13.582], [6.526, 1.433, 5.997], [0.197, 4.769, 17.322], [8.234, 2.994, 7.75], [7.498, 10.094, 11.001], [9.153, 5.465, 7.02], [6.207, 5.649, 12.781], [7.914, 1.875, 14.414], [6.089, 9.77, 7.231], [6.688, 0.938, 11.306], [5.687, 1.292, 12.522], [8.081, 5.749, 9.338], [10.238, 9.084, 11.205], [1.027, 3.081, 12.144], [5.876, 3.805, 6.611], [1.691, 0.96, 13.643], [9.772, 7.526, 11.366], [6.209, 5.757, 11.156], [1.66, 4.089, 11.008], [10.291, 7.312, 8.333], [7.688, 7.738, 7.808], [4.943, 3.433, 7.921], [8.962, 0.878, 15.102], [8.811, 6.591, 8.141], [9.366, 3.856, 6.868], [3.839, 0.305, 6.566], [3.759, 8.536, 11.216], [5.399, 0.698, 6.963], [3.254, 4.141, 11.275], [9.376, 4.989, 12.21], [7.136, 4.457, 13.285], [2.808, 9.118, 13.71], [10.386, 6.217, 12.115], [8.272, 3.84, 12.317], [5.242, 8.067, 9.021], [7.68, 3.628, 10.815], [0.709, 2.947, 14.874], [3.756, 8.474, 9.592], [8.5, 3.417, 5.478], [6.584, 8.789, 8.398], [5.187, 2.804, 12.336], [9.829, 5.912, 16.545], [1.533, 9.385, 7.417], [3.312, 3.668, 7.711], [7.314, 9.8, 9.447], [7.447, 2.943, 15.536], [0.505, 9.265, 9.81], [5.182, 1.82, 8.153], [1.396, 9.897, 13.753], [8.682, 2.495, 13.097], [4.039, 3.882, 12.67], [1.046, 8.33, 8.596], [0.713, 9.43, 12.395], [8.688, 10.126, 23.004], [5.19, 1.062, 24.531], [5.78, 0.907, 16.75], [9.416, 10.475, 16.794], [1.598, 9.945, 20.886], [10.387, 3.626, 20.406], [8.474, 9.904, 20.818], [5.417, 10.04, 20.954], [1.832, 0.864, 18.488], [10.435, 5.994, 22.723], [1.683, 4.875, 23.008], [3.438, 0.738, 22.72], [3.436, 5.986, 22.713], [7.48, 4.194, 18.296], [10.438, 0.744, 22.712], [8.751, 4.872, 20.97], [4.782, 8.183, 17.88], [6.938, 7.462, 24.105], [1.686, 1.06, 24.532], [3.356, 1.002, 19.861], [7.486, 0.932, 19.886], [1.683, 3.503, 24.482], [4.454, 7.568, 20.049], [8.566, 2.44, 20.413], [5.182, 3.504, 24.486], [6.497, 2.706, 17.214], [3.435, 3.46, 22.526], [6.362, 9.095, 18.805], [6.988, 4.222, 20.264], [8.685, 6.314, 24.538], [4.961, 9.218, 16.25], [1.703, 4.724, 20.908], [10.239, 4.981, 18.851], [0.799, 2.124, 19.557], [10.436, 8.717, 22.525], [6.936, 8.715, 22.522], [7.005, 8.195, 20.408], [10.437, 7.464, 24.11], [5.187, 6.313, 24.527], [6.812, 6.289, 19.77], [10.438, 3.468, 22.524], [0.233, 9.826, 18.452], [3.438, 7.459, 24.101], [3.437, 8.712, 22.517], [10.438, 2.211, 24.106], [6.938, 0.743, 22.714], [6.938, 2.209, 24.11], [3.153, 5.918, 19.943], [10.287, 3.277, 16.95], [8.688, 1.061, 24.532], [1.687, 10.126, 23.004], [3.437, 2.209, 24.11], [10.665, 8.649, 20.138], [5.003, 4.702, 20.891], [8.686, 8.756, 24.478], [3.548, 9.454, 20.421], [5.186, 8.754, 24.475], [8.689, 3.502, 24.48], [5.186, 4.871, 23.007], [6.938, 5.99, 22.716], [8.687, 4.878, 23.01], [3.376, 4.045, 18.952], [3.507, 6.475, 17.856], [1.662, 7.351, 19.958], [1.689, 8.754, 24.476], [5.188, 10.125, 23.004], [6.004, 2.372, 19.618], [0.191, 7.432, 15.393], [1.689, 6.313, 24.534], [8.185, 1.006, 18.034], [6.932, 3.464, 22.529], [3.289, 9.408, 18.429], [3.617, 3.323, 17.75], [2.814, 2.277, 17.455], [6.908, 6.99, 13.354], [6.562, 1.103, 13.875], [7.266, 9.624, 16.203], [6.393, 8.169, 12.888], [0.287, 6.658, 13.627], [9.099, 8.377, 16.446], [7.689, 8.338, 16.495], [8.32, 6.17, 18.231], [4.767, 3.61, 17.073], [3.99, 2.778, 20.526], [0.625, 1.156, 16.613], [1.957, 7.227, 16.212], [2.429, 6.261, 17.02], [5.943, 10.143, 16.376], [6.986, 7.288, 16.934], [1.78, 5.048, 17.104], [0.421, 2.421, 16.095], [8.931, 7.722, 19.593]]}, "run_times": ["melt and quench of 2 cells with the learned potential PET-MAD, 64 runs (164 atoms): 2,029 to 5,369 s each on 4 vCPUs (AMD EPYC, Intel Xeon).", "r²SCAN relaxation, 127 runs (164 atoms): 110 to 740 s each on 16 vCPUs (AMD EPYC, Intel Xeon).", "HSE06 single point, 4 runs (164 atoms): 589 to 679 s each on 16 vCPUs (AMD EPYC)."]}